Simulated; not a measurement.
{"formula": "La2Y2Ru", "space_group": "C2/m", "property": "electric field gradients and quadrupole couplings", "method": {"name": "r²SCAN", "program": "dft", "known_error": "In our tests on 74 crystals, none a known magnet or with a U, 83 quadrupole couplings lay typically 10% from the measured ones, but small ones can be far off, and in four salts with nearly degenerate d orbitals Fe's Mössbauer splittings were mostly 1.6 to 3 times too large."}, "notes": ["The gradients are for atoms at rest. Vzz is the tensor's principal value of largest size. A coupling is the size of eQVzz/h, for the isotope's tabulated quadrupole moment Q (Stone, IAEA, INDC(NDS)-0833, 2021). A site's number counts its element's sites in the structure's order.", "The gradients are those of the magnetic state, whose order, uneven filling of the orbitals or slight distortion can give a site a gradient or an asymmetry that the structure's symmetry forbids. Where it makes a site's atoms differ, the largest is given. An NQR line leaves out the hyperfine field of that order, which would split it."], "caution": "Some of these results are doubtful; see the notes after them.", "values": {"sites": {"La1": {"Vzz_1e21_V_per_m2": 5.85, "asymmetry": 0.9, "Vzz_axis": "towards a neighbouring Ru", "isotope": "139La", "quadrupole_coupling_size_MHz": 29.1, "highest_NQR_line_MHz": 5.7}, "La2": {"Vzz_1e21_V_per_m2": -4.53, "asymmetry": 0.58, "Vzz_axis": "at 78° to its shortest bond (to Ru)", "isotope": "139La", "quadrupole_coupling_size_MHz": 22.6, "highest_NQR_line_MHz": 4.67}, "Y1": {"Vzz_1e21_V_per_m2": -6.0, "asymmetry": 0.32}, "Y2": {"Vzz_1e21_V_per_m2": -4.31, "asymmetry": 0.72}, "Ru": {"Vzz_1e21_V_per_m2": -8.46, "asymmetry": 0.07, "isotope": "101Ru", "quadrupole_coupling_size_MHz": 94.1, "highest_NQR_line_MHz": 28.2}}}, "structure": {"cell": {"a": 24.381, "b": 4.276, "c": 6.174, "beta": 91.12}, "sites": [["La", "4i", 0.0537, 0, 0.2608], ["La", "4i", 0.31, 0, 0.5478], ["Y", "4i", 0.1883, 0, 0.9751], ["Y", "4i", 0.4304, 0, 0.2276], ["Ru", "4i", 0.127, 0, 0.5897]], "relaxed_in": "r²SCAN", "starting_structure": "a calculated one from the Alexandria database"}, "ground_state": {"method": "r²SCAN", "program": "dft", "energy_above_hull_meV_per_atom": 66, "magnetic_order": "ferromagnetic"}, "notes_on_the_results": {"notes": ["At Y1, Y2 and Ru, a coarser mesh of k-points may change the gradient by up to a quarter, or by 0.04 × 10²¹ V/m² where it is small.", "Where the asymmetry is near 1, Vzz's sign and axis say little.", "The remaining notes are on the crystal's structure and ground state.", "DFT often gives a metal weak moments that the real one lacks, so this one's may not be real."]}, "run_times": {"this_property": ["r²SCAN single point with electric field gradients, 2 runs (10 atoms, spin-polarised): 93 s (630 k-points) and 2.3 min (1,280 k-points) on 16 vCPUs (AMD EPYC)."]}}